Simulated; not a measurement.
{"formula": "Bi2S3", "space_group": "Pnma", "property": "point defect", "of": {"defect": "Bi on S's site", "site": ["S", "4c", 0.2141, 0.25, 0.3067]}, "method": {"name": "r²SCAN+rVV10 supercell at one k-point, searched from several starting structures in PBEsol, corrected for its size, and set against HSE06's band edges", "program": "VASP 6.6.1, with our DFT code for the band edges and the permittivity, and pydefect 0.10.1 for the correction", "known_error": "This sort of defect wasn't checked systematically, but donors' levels deeper than 0.1 eV were 0.4 eV from measured ones on average, and anion vacancies' 0.6 eV; formation energies were 0.5 eV off for Schottky and Frenkel pairs, nearly all in halides, and a like calculation of neutral oxygen vacancies was 0.8 eV off."}, "notes": ["Charges from +3 to −1 were calculated, in a supercell of 60 atoms whose images lie 11.1 Å apart. There, at one mean-value k-point, away from Γ, VASP relaxed 15 defect structures with PBEsol, and then, with r²SCAN+rVV10, the best at each charge that the defect held. A relaxation stops, often at its first step in the second functional, once it is predicted to gain under 4 meV more in the first or 8 meV in the second, and that gain is counted. One that runs out of steps may have up to 50 meV left. The size correction (after Kumagai and Oba) uses a static permittivity of 19 to 95 by axis. Of three sites it is on the one that is lowest at a charge of −1, by 0.17 and 0.20 eV in PBEsol. Its other charges were started only there, and on another site its levels may differ.", "The remaining notes are on the crystal's structure and ground state.", "Without spin–orbit coupling, the gap in r²SCAN+rVV10 of a compound of Pb, Bi or Po can be far wider than the real one, as it is in PbTe and Bi₂Te₃.", "With spin–orbit coupling a gap in r²SCAN+rVV10 is usually too narrow, so it needn't be nearer the real one than the gap without."], "caution": "Some of these results are doubtful; see the notes after them.", "structure": {"cell": {"a": 11.361, "b": 3.987, "c": 11.076}, "sites": [["Bi", "4c", 0.0133, 0.25, 0.1743], ["Bi", "4c", 0.3393, 0.25, 0.9672], ["S", "4c", 0.0491, 0.25, 0.6286], ["S", "4c", 0.2141, 0.25, 0.3067], ["S", "4c", 0.3784, 0.25, 0.5572]], "relaxed_in": "r²SCAN+rVV10", "starting_structure": "a measured one from the Crystallography Open Database"}, "values": {"host_band_gap_eV": 1.99, "stable_charges": [3, 1, -1], "further_charges_may_be_stable": true, "transition_levels": [{"charges": "+3/+1", "above_valence_band_eV": 1.09, "below_conduction_band_eV": 0.9}, {"charges": "+1/-1", "above_valence_band_eV": 1.31, "below_conduction_band_eV": 0.68}], "formation_energy_with_fermi_level_at_valence_band_top_eV": {"+3": -2.21, "+2": -1.01, "+1": -0.03, "0": 1.4, "-1": 2.58}, "formation_energy_with_fermi_level_in_mid_gap_eV": null, "growth_for_these_energies": {"favours_the_defect": "most", "chemical_potentials_from_elements_at_0_K_eV": {"Bi": 0.0, "S": -0.76}, "in_equilibrium_with": ["elemental Bi"]}, "opposite_growth": {"chemical_potentials_from_elements_at_0_K_eV": {"Bi": -1.14, "S": 0.0}, "in_equilibrium_with": ["elemental S"], "adds_to_formation_energy_eV": 1.89}, "capture_of_a_carrier": {"charge_before": -1, "captures": "hole", "zero_phonon_line_eV": 1.19, "relaxation_energy_eV": 0.33, "mean_phonon_energy_meV": 18, "huang_rhys_factor": 18.5, "classical_barrier_to_nonradiative_capture_eV": 0.57, "emission_peak_if_radiative_eV": 0.86, "emission_width_at_300_K_eV": 0.31}}, "ground_state": {"method": "r²SCAN+rVV10", "program": "our DFT code", "energy_above_hull_meV_per_atom": 0, "magnetic_order": "none"}, "notes_on_the_results": {"notes": ["Aligned by the mean electrostatic potential, HSE06's valence-band top lies 0.29 eV below r²SCAN+rVV10's, and its conduction-band bottom 0.09 eV above r²SCAN+rVV10's, whose gap is 1.60 eV with the supercell's settings. These values leave out spin–orbit coupling, which narrows the ground state's gap by 0.47 eV. Unless it is said below, a deep level stays put while those edges move, so its depth changes by that edge's shift.", "The level (+3/+1) takes more than one electron at once (negative U), and there the charge +2 lies 0.11 eV higher. The level (+1/−1) takes more than one electron at once (negative U), and there the charge 0 lies 0.12 eV higher.", "At a charge of −1, it has 4 Bi at 2.99 to 3.25 Å and 5 S at 3.47 to 3.59 Å, where S had 4 Bi at 2.71 to 3.41 Å and 3 S at 3.34 to 3.57 Å, and lies 0.4 Å off the site. At a charge of +1, it has 2 S at 2.76 to 3.25 Å and 4 Bi at 2.97 to 3.35 Å, where S had 4 Bi at 2.71 to 3.41 Å and 1 S at 3.34 Å, and lies 0.6 Å off the site. At a charge of +3, it has 2 S at 2.67 Å and 1 Bi at 3.23 Å, where S had 3 Bi at 2.71 to 2.74 Å, and lies 0.9 Å off the site.", "At a charge of −1 the defect can capture a hole from the valence-band top, which frees 1.19 eV. The atoms then move, by 4.6 amu^½ Å in mass-weighted distance, and give 0.33 eV to phonons, so the emission peaks at 0.86 eV. Of that relaxation, 0.10 eV is the correction for the cell's size, mostly for the ions' polarisation beyond it. The motion and its forces are only those within the cell. By the forces that set off that motion, the phonons' mean energy is 18 meV, and so the Huang–Rhys factor is 18. That makes the band 0.18 eV wide at half its height in the cold, and 0.31 eV at 300 K. The two states' parabolas cross 0.57 eV up, which is the classical barrier to capture without light. Any error in HSE06's gap passes into these energies. This capture is at the level (0/−1), 1.19 eV above the valence-band top and 0.80 eV below the conduction-band bottom. That isn't among the levels above, since the state at a charge of 0 misses being stable by 0.12 eV where it comes nearest. In that state, with one unpaired electron and 43% of the atoms' spin on one Bi, it has 4 Bi at 3.00 to 3.27 Å and 5 S at 3.36 to 3.61 Å, where S had 4 Bi at 2.71 to 3.41 Å and 3 S at 3.34 to 3.57 Å, and lies 0.4 Å off the site. Stiff modes rule the phonons' mean energy, so the Huang–Rhys factor is a lower bound. In our tests in GaN, this method's emission peaks were 0.15 to 0.9 eV too low.", "Not every starting structure settled in the search for a distortion that traps an electron at a charge of +1, so a lower state at a charge of 0 may have been missed.", "These numbers aren't settled, and are only for information. In mid-gap the formation energy came out at 0.77 eV.", "With the Fermi level less than 0.73 eV above the valence-band top its energy is below zero, so it would form until it had pushed the Fermi level back.", "No charge more positive than +3 was calculated, though it may reach one, so a level may be missing, and the formation energy too high. Only the nearest neighbours are listed, so longer bonds may be left out.", "The remaining notes are on the crystal's structure and ground state.", "Only estimates put some other structures of this formula higher, so one may still be lower. They rest partly on a stored DFT result in ABINIT's r²SCAN, shifted by a fit to the scale of our DFT code's r²SCAN+rVV10, and partly on a structure that a learned potential relaxed, and DFT didn't."]}, "run_times": {"this_property": ["Our DFT code, r²SCAN single point, 2 runs (20 atoms): 8 s (20 k-points) and 15 s (90 k-points) on 4 vCPUs (AMD EPYC).", "Our DFT code, r²SCAN single point with band energies, 3 runs (20 atoms, 20 k-points): from 5 s (bands at 22 k-points) to 7 s (bands at 44 k-points) on 16 vCPUs (AMD EPYC), summing to 19 s.", "Our DFT code, r²SCAN single point with band energies, 3 runs (20 atoms): from 9 s (20 k-points, bands at 10 k-points) to 18 s (48 k-points, bands at 4 k-points) on 4 vCPUs (AMD EPYC), summing to 36 s.", "Our DFT code, HSE06 single point with band energies (20 atoms, 24 k-points, bands at 5 k-points): 73 s on 32 vCPUs (AMD EPYC).", "Our DFT code, r²SCAN DFPT Γ-point phonons, permittivity and Born charges with their ground state (20 atoms, 32 k-points, 108-point k-mesh for the density and further k-points of its own for the field's response): 1.8 min on 16 vCPUs (AMD EPYC).", "pydefect, finite-size charge corrections, 17 runs: 2 to 4 s each on 4 vCPUs, summing to 41 s.", "Its runs, timed or not, include those on the perfect crystal, and any on an element, but not those behind its hull of competing phases."]}}